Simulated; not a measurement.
{"material": "amorphous Ta₀.₈Zr₀.₂O₂.₄ on InAs", "family": "amorphous insulators on silicon, germanium and other cubic channels", "design": {"channel": "InAs", "host": "Ta", "guest": "Zr", "share": 0.2, "nitrogen": 0}, "what": "band alignment of amorphous Ta₀.₈Zr₀.₂O₂.₄ and InAs(001), as the mean of 10 stacks", "method": "A stack is periodic, with two abrupt interfaces on InAs(001), and has no native oxide, interlayer, hydrogen or fixed charge. Both of the channel's faces end in In. The insulator has just enough extra anions to take the electrons of the faces' cut bonds. The insulator was melted and quenched between the faces by the learned potential PET-MAD, with every mass set to 25 u, under restraints that keep the channel whole, its back bonds free of anions, the anions apart and the film unpolarised. Then r²SCAN relaxed it for up to about eight steps at one k-point, with the channel's inner planes held, and lined up the two sides by the potentials at their atoms. The insulator's edges are medians over 6 cells of the glass alone, which PET-MAD quenched and r²SCAN relaxed. They are from PBE0 with 1/ε∞ of exact exchange, in one snapshot of PET-MAD's zero-point and 300 K vibrations. The channel's edges are HSE06's at r²SCAN's lattice, with the valence edge raised as spin–orbit coupling raises r²SCAN's. The code is our DFT code, but for the channel's lattice and spin–orbit shift and the glass's ε∞, which are VASP's. The optical permittivity is from r²SCAN in VASP.", "check_against_measurements": {"summary": "This method failed its check, against internal photoemission from one group on 12 channels and photoemission from seven groups on silicon. Between channels, a change in the insulator's conduction edge over the channel's valence edge was 0.68 eV off (root mean square), where 0.5 was allowed and predicting no change gives 0.70. A change of insulator was 0.69 eV off for electrons, against 0.64, and 0.87 for holes, against 0.92. Without silica, both were about twice as far off as predicting no change. Against internal photoemission, the conduction edges of insulators other than silica lay 0.5 eV too low on silicon, on average, and 0.5 eV too high on germanium. Barriers for holes were 0.7 eV too high on average, and Al₂O₃'s and HfO₂'s on silicon 0.9 to 2.3 eV too high. Nine of the alloy channels weren't compared, SiGe among them. The channel's gap, which the barrier for electrons subtracts, is unchecked, as are the density, the permittivity and the bonds.", "properties": {}}, "caveats": ["The potential feels no long-range field, and it sets where the ions near the interface end up, and so the interface's dipole. Melting eight pairs again in r²SCAN moved their mean barriers by up to 0.7 eV, and the standard errors leave that out.", "A stack has a gap if r²SCAN gives it over 0.3 eV at its one k-point. The others are averaged in, and the mean is unsound if they are the majority.", "By our own rule, a cell is partly crystallised if its cations' strongest Bragg peak is over half a perfect crystal's. Glassy ones have 0.15 to 0.4 of it, and some lie between.", "The hybrid's gaps of these glasses can miss those of real films by about 2 eV either way. Silica's is 9.9 eV against a measured 8.9 (Afanas'ev and Stesmans, 2000)."], "percent_of_stacks_with_a_gap": 100.0, "channel_gap_ev": 0.236, "values": {"electron_barrier_ev": 2.699, "hole_barrier_ev": 2.628, "insulator_gap_ev": 5.563, "density_g_cm3": 6.543, "optical_permittivity": 3.998}, "standard_errors_of_sampling": {"electron_barrier_ev": 0.074, "hole_barrier_ev": 0.078, "insulator_gap_ev": 0.087, "density_g_cm3": 0.109, "optical_permittivity": 0.057}, "standard_deviation_between_stacks_ev": 0.161, "with_the_glass_edges_from": {"r2scan": {"electron_barrier_ev": 2.108, "hole_barrier_ev": 1.707}, "hse06": {"electron_barrier_ev": 2.489, "hole_barrier_ev": 2.387}, "dielectric_dependent_pbe0_at_rest": {"electron_barrier_ev": 2.869, "hole_barrier_ev": 2.776}}, "partly_crystallised_but_counted_with_the_rest": {"stacks": "0 of 10", "cells_of_the_glass": "0 of 6"}, "definitions": "The barrier for holes is the channel's valence edge less the insulator's, and that for electrons is the insulator's conduction edge less the channel's. By our own rule, the glass's valence edge passes over one filled level for every 20 anions, which in oxides usually puts it 0.2 to 0.7 eV under the highest, and with nitrogen can put it further. Its conduction edge passes over up to as many empty levels that are spread over fewer than ten atoms.", "run_times": ["r²SCAN and HSE06 on the channel's crystal in our DFT code (8 atoms): 52 s on 16 vCPUs (AMD EPYC).", "melt, quench and vibrations of the glass with PET-MAD, 6 runs (102 atoms): 1,715 to 2,335 s each on 4 vCPUs (AMD EPYC).", "r²SCAN relaxation of the glass in our DFT code, 6 runs (102 atoms): 155 to 706 s each on 16 vCPUs (AMD EPYC, Intel Xeon).", "levels of the glass in our DFT code, once with HSE06 and twice with dielectric-dependent PBE0, 6 runs (102 atoms): 249 to 494 s each on 16 vCPUs (AMD EPYC, Intel Xeon).", "melt and quench of the insulator on the channel with PET-MAD, 10 runs (253 atoms): 790 to 1,786 s each on 16 vCPUs (AMD EPYC, Intel Xeon).", "r²SCAN relaxation of the stack in our DFT code, 10 runs (253 atoms): 319 to 765 s each on 16 vCPUs (AMD EPYC, Intel Xeon)."]}